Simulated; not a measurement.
{"formula": "SrCaYBiO6", "space_group": "P-4n2", "property": "refractive index and optical absorption", "method": {"name": "r²SCAN by independent particles, moved to HSE06's gap, without excitons, local fields, phonons or spin–orbit coupling", "program": "dft", "known_error": "In our tests on 54 crystals with direct gaps over 1.2 eV, it missed the refractive index measured below the gap by 3% on average, while Abbe numbers were about a quarter too high, and absorption near the edge was often only half the measured."}, "notes": ["If p, d or f levels of Bi form a band edge, spin–orbit coupling mixes them, which can brighten a weak or forbidden transition, though not one that parity forbids, and can shrink the spread between polarisations.", "The onsets share the error of HSE06's gap. In our tests on 150 semiconductors to which it gave 1 to 4 eV, HSE06 missed the measured gap by 0.3 eV on average, and was up to about 1 eV too narrow in ionic ones.", "The remaining notes are on the crystal's structure and ground state.", "The gap in r²SCAN is typically 20 to 30% too narrow, by our tests."], "structure": {"cell": {"a": 5.843, "c": 8.511}, "sites": [["Sr", "2c", 0, 0.5, 0.25], ["Ca", "2d", 0, 0.5, 0.75], ["Y", "2a", 0, 0, 0], ["Bi", "2b", 0, 0, 0.5], ["O", "4e", 0, 0, 0.256], ["O", "8i", 0.1659, 0.3162, 0.5116]], "relaxed_in": "r²SCAN", "starting_structure": "a calculated one from the Materials Project"}, "values": {"refractive_index_at_long_wavelengths": 1.97, "electronic_permittivity": 3.87, "refractive_index_at_589_nm": 2.02, "refractive_index_at_589_nm_by_polarisation": {"across c": 2.01, "along c": 2.03}, "birefringence_at_long_wavelengths": 0.023, "birefringence_at_589_nm": 0.02, "abbe_number": 27, "onset_of_direct_absorption_at_1_per_μm_eV": 4.15, "onset_above_band_gap_eV": 0.33, "onset_of_direct_absorption_at_10_per_μm_eV": 4.49, "direct_absorption_at_589_nm_per_μm": 0, "efficiency_of_an_ideal_solar_cell_0.5_μm_thick_by_direct_absorption_percent": 0.0}, "ground_state": {"method": "r²SCAN", "program": "dft", "energy_above_hull_meV_per_atom": 70, "magnetic_order": "none"}, "notes_on_the_results": {"notes": ["Every transition is moved up by 1.00 eV, which makes the least direct gap 3.96 eV, as in HSE06. The band gap in HSE06 is 3.82 eV, and without phonons nothing is absorbed between the two.", "The transition across r²SCAN's least direct gap, at Γ, is weak: its Kane energy 2|p|²/m is 0.19 eV, as a mean over polarisations (0.29 across c and 0.00 along c). That is summed over the 2 transitions within about 0.03 eV of the lowest. The first transition at that point whose mean Kane energy is 1 eV or more lies 0.19 eV higher.", "Some polarisation reaches 1 per μm at 4.14 eV, and at 4.43 eV all of them do, a spread of 0.29 eV. By axis, it is first reached at 4.14 eV across c and 4.43 eV along c.", "Up to 11 eV, the mean ε₂, smoothed by 0.1 eV, has peaks of 3.6 at 5.1 eV and 6.7 at 8.0 eV.", "Spin–orbit coupling, which is left out, widens the band gap by 0.05 eV, but hardly changes the least direct one.", "The remaining notes are on the crystal's structure and ground state.", "Another structure of this formula, one from the Materials Project in space group P-1, lies 67 meV per atom below the crystal."]}, "run_times": {"this_property": ["HSE06 single point (20 atoms, 32 k-points): 22 s on 16 vCPUs (Intel Xeon).", "r²SCAN single point with independent-particle optics (20 atoms, 64 k-points, 174 bands, k·p interpolation between the k-points): 77 s on 4 vCPUs (AMD EPYC).", "r²SCAN single point with independent-particle optics (20 atoms, 64 k-points, 1 k-point for the optics, 63 empty bands): 40 s on 4 vCPUs (Intel Xeon).", "Together these used 14 vCPU-minutes."]}}